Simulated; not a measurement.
{"formula": "Na4Al3Si3O12I", "space_group": "P-43n", "property": "lattice thermal conductivity", "of": {"temperature_K": 600}, "method": {"name": "the phonons' Boltzmann equation with three-phonon, four-phonon and isotope scattering, and wave-like tunnelling between branches, on forces from r²SCAN", "program": "The DFT code, phono3py 4.13 and FourPhonon 1.3, with our own scripts for the force constants", "known_error": "In our test of r²SCAN near 300 K on 7 crystals with such strongly damped phonons, it was typically a factor of 1.4 from the measured value, and mostly too low."}, "notes": ["The conductivity is a mean over directions, for the perfect lattice as it is at 0 K, whether or not that survives to this temperature.", "The force constants were fitted to the forces in 32 randomly displaced supercells, with Born charges found by perturbation theory with r²SCAN.", "The strongest bonds set the cubic forces' share, which says little of a loosely held atom.", "The carriers' medians are weighted by the heat that each mode carries, and that of the free path needn't be the product of the other two. These medians follow whichever modes still carry the heat, so more scattering can raise them.", "Branches are counted from the lowest at each wavevector.", "The phonons' mesh has 125 wavevectors, and a listed mode's share of the heat is that of all its equivalent wavevectors together. The modes nearest Γ also stand for the longer waves that the mesh misses, so their shares, and those of the lowest frequencies, depend on the mesh. The four-phonon rates are sampled at random, so the lifetime and share of a mode that is scattered mostly that way can be far off.", "Tunnelling between branches is in the conductivity, and is left out of the shares of the heat and of the medians.", "Wavevectors q are in the reciprocal axes of the conventional cell.", "The values leave out spin–orbit coupling.", "The remaining notes are on the crystal's structure and ground state.", "The gap in r²SCAN is typically 20 to 30% too narrow, by our tests.", "With spin–orbit coupling a gap in r²SCAN is usually too narrow, so it needn't be nearer the real one than the gap without."], "caution": "Some of these results are doubtful; see the notes after them.", "values": {"conductivity_W_per_m_K": 1.6, "isotopically_pure_conductivity_W_per_m_K": 1.6, "conductivity_in_100_nm_grains_W_per_m_K": 1.4, "frequency_below_which_heat_is_carried_in_100_nm_grains_cm-1": {"50%": 78, "90%": 502}, "percent_of_heat_by_the_lowest_three_branches_in_100_nm_grains": 35, "lattice_thermal_diffusivity_mm2_per_s": 0.68, "isochoric_heat_capacity_MJ_per_m3_K": 2.3, "heat_carriers": {"median_free_path_nm": 4.4, "median_speed_km_per_s": 2.4, "median_lifetime_ps": 1.9, "percent_of_heat_capacity_that_carries_half_the_heat": 0.55}, "frequency_below_which_heat_is_carried_cm-1": {"50%": 65, "90%": 468}, "percent_of_heat_by_frequency_cm-1": {"0 to 100": 67, "100 to 200": 13, "200 to 300": 4, "300 to 400": 5, "400 to 500": 3, "500 to 600": 5, "over 600": 3}, "percent_of_heat_by_branch": {"1": 27, "2": 17, "3": 1, "4": 0, "5": 0, "6": 4, "7 to 138": 51}, "modes_that_carry_the_most_heat": [{"branch": 1, "at": "q = (1/5, 1/5, 0)", "equivalent_wavevectors": 12, "frequency_cm-1": 30, "speed_km_per_s": 2.4, "lifetime_ps": 19, "percent_of_heat": 12.4}, {"branch": 1, "at": "q = (1/5, 0, 0)", "equivalent_wavevectors": 6, "frequency_cm-1": 26, "speed_km_per_s": 3.1, "lifetime_ps": 18, "percent_of_heat": 11.3}, {"branch": 2, "at": "q = (1/5, 0, 0)", "equivalent_wavevectors": 6, "frequency_cm-1": 26, "speed_km_per_s": 3.1, "lifetime_ps": 18, "percent_of_heat": 11.3}, {"branch": 6, "at": "q = (1/5, 0, 0)", "equivalent_wavevectors": 6, "frequency_cm-1": 41, "speed_km_per_s": 3.7, "lifetime_ps": 3.9, "percent_of_heat": 3.5}, {"branch": 9, "at": "q = (1/5, 1/5, 0)", "equivalent_wavevectors": 12, "frequency_cm-1": 73, "speed_km_per_s": 4.8, "lifetime_ps": 1.3, "percent_of_heat": 3.3}, {"branch": 2, "at": "q = (1/5, 1/5, 0)", "equivalent_wavevectors": 12, "frequency_cm-1": 33, "speed_km_per_s": 1.7, "lifetime_ps": 9.2, "percent_of_heat": 2.9}, {"branch": 2, "at": "q = (1/5, 1/5, 1/5)", "equivalent_wavevectors": 8, "frequency_cm-1": 36, "speed_km_per_s": 1.7, "lifetime_ps": 8.2, "percent_of_heat": 1.6}, {"branch": 1, "at": "q = (1/5, 1/5, 1/5)", "equivalent_wavevectors": 8, "frequency_cm-1": 36, "speed_km_per_s": 1.7, "lifetime_ps": 8.2, "percent_of_heat": 1.6}], "heat_capacity_weighted_anharmonic_linewidth_percent_of_frequency": 6.3, "cubic_forces_at_classical_thermal_displacements_percent_of_harmonic": 20, "four_phonon_percent_of_heat_carrying_phonons_scattering": 26, "tunnelling_percent_of_conductivity": 51}, "structure": {"cell": {"a": 9.005}, "sites": [["Na", "8e", 0.199, 0.199, 0.199], ["Al", "6c", 0.25, 0.5, 0], ["Si", "6d", 0.25, 0, 0.5], ["O", "24i", 0.0522, 0.3584, 0.6514], ["I", "2a", 0, 0, 0]], "relaxed_in": "r²SCAN", "starting_structure": "a measured one from the Crystallography Open Database"}, "ground_state": {"method": "r²SCAN", "program": "dft", "energy_above_hull_meV_per_atom": 0, "magnetic_order": "none"}, "notes_on_the_results": {"notes": ["The conductivity would be 19% higher without four-phonon scattering, and unchanged in the relaxation-time approximation.", "Our own correction for the longest sound waves, which phono3py's mesh samples poorly, gives 9% of the conductivity.", "The grains' walls are taken to scatter every phonon. The conductivity in grains includes 0.79 W/(m K) of tunnelling, which was calculated again with the walls' scattering added to the modes' widths.", "Tunnelling isn't calculated again for the mean values without four-phonon scattering and with one isotope of each element, but is held at 0.79 W/(m K).", "By the fitted force constants, the lowest optical mode at Γ is 39 cm⁻¹, with 88% of its kinetic energy on I and 11% on Na; and the lowest mode of the waves that double the cell, at M, is 29 cm⁻¹, with 74% of its kinetic energy on I and 14% on Na. Under 40 cm⁻¹ the fit can be off by tens of cm⁻¹, and can hide a weak instability. A mode can be low because its atoms are heavy, so these shares needn't show which atom is held most loosely.", "At 600 K its phonons are strongly damped. Heat then also shifts their frequencies, which is left out, and can change the value by a third or more.", "A separate calculation of its harmonic spectrum, by frozen waves, found no imaginary mode at its own wavevectors.", "The remaining notes are on the crystal's structure and ground state.", "The ground state's band edges weren't searched for again with spin–orbit coupling, so its gap with that may be too wide."]}, "run_times": {"this_property": ["Drawing of randomly displaced supercells: 4 s on 4 vCPUs (Intel Xeon).", "r²SCAN single point, 36 runs: from 11 s (138 atoms, 1 k-point) to 57 s (230 atoms, 4 k-points) on 16 vCPUs (AMD EPYC), summing to 15 min.", "r²SCAN DFPT permittivity and Born charges with their ground state (46 atoms, 3×3×3 k-mesh, further k-points of its own for the field's response): 37 s on 16 vCPUs (AMD EPYC).", "phono3py and FourPhonon, phonon Boltzmann transport with three-phonon scattering and randomly sampled four-phonon processes, after a fit of force constants to given forces (46 atoms, 125 three-phonon q-points): 4.0 min on 16 vCPUs (AMD EPYC).", "Together these used 5.3 vCPU-hours."]}}